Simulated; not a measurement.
{"formula": "Ca2RhSi3", "space_group": "Fmmm", "property": "plasma frequency and Fermi velocity", "method": {"name": "r²SCAN", "program": "The DFT code and BoltzTraP2 26.3.1", "known_error": "In our tests on 28 metals, its plasma frequencies missed the measured ones by 13% in the median and were mostly too high, most of all in the magnets Fe and FeSn, at 1.7 and 2.6 times the measured."}, "notes": ["BoltzTraP2 interpolated the bands from 2657 irreducible k-points. The sums over the Fermi surface are at 300 K, without spin–orbit coupling. The plasma frequency is Drude's, unscreened. All electrons are taken to have one mean free path λ, which isn't calculated. Correlations that make electrons heavier are left out."], "values": {"plasma_frequency_eV": 3.68, "rms_fermi_velocity_1e5_m_per_s": 4.54, "resistivity_times_mean_free_path_1e-16_ohm_m2": 18.2, "lowest_plasma_frequency_eV": 1.68, "highest_plasma_frequency_eV": 4.45, "resistivity_times_mean_free_path_along_best_axis_1e-16_ohm_m2": 13.1, "resistivity_times_mean_free_path_along_worst_axis_1e-16_ohm_m2": 64.3}, "structure": {"cell": {"a": 8.121, "b": 8.704, "c": 14.066}, "sites": [["Ca", "8f", 0.25, 0.25, 0.25], ["Ca", "8h", 0, 0.2446, 0], ["Rh", "8i", 0, 0, 0.1666], ["Si", "8i", 0, 0, 0.3308], ["Si", "16n", 0.2469, 0, 0.0845]], "relaxed_in": "r²SCAN", "starting_structure": "a calculated one from the Alexandria database"}, "ground_state": {"method": "r²SCAN", "program": "dft", "energy_above_hull_meV_per_atom": 77, "magnetic_order": "none"}, "notes_on_the_results": {"notes": ["The plasma frequency is 4.45 eV along a, 4.23 along c and 1.68 along b, with a root mean square of 3.68. On their own k-mesh, these sums have 0.52 states per eV and atom at the Fermi level.", "The resistivity times λ is 13.1 × 10⁻¹⁶ Ω m² along a, 13.7 along c and 64.3 along b, with a harmonic mean of 18.2."]}, "run_times": {"this_property": ["r²SCAN single point with band energies, 10 runs (12 atoms, 192 k-points): from 8 s (bands at 62 k-points) to 36 s (bands at 1,329 k-points) on 16 vCPUs, summing to 3.8 min.", "BoltzTraP2, band interpolation and Boltzmann transport, 5 runs (12 atoms, 7 bands): from 3 s (62 irreducible k-points) to 41 s (2,657 irreducible k-points) on 4 vCPUs (AMD EPYC), summing to 60 s.", "Together these used 65 vCPU-minutes."]}}